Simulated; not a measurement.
{"formula": "Y2Pd3PtAl4", "space_group": "P-4m2", "property": "optical response and colour of a metal", "method": {"name": "r²SCAN", "program": "dft", "known_error": "In our tests on 21 metals, its reflectance near 633 nm missed the measured one by 4 percentage points in the median, but by 19 to 28 in copper, TiN and AuAl₂, and in an earlier test by 38 in VN."}, "notes": ["The spectrum is that of independent particles, without local fields or spin–orbit coupling. The free electrons' damping isn't calculated, but taken as 0.1 eV. The transitions between bands are smeared by 0.1 eV, and their lifetimes, which would smooth peaks and dips, are left out.", "A reflectance is a flat surface's at normal incidence, and the colour is that of its mirror reflection in daylight. They and ε are means over polarisations. The film is free-standing and has that mean ε, and the sunlight is AM1.5G. The sphere is far smaller than the wavelength, and a value for a range is a mean over photon energy. The dip is the lowest clear local minimum from 390 to 750 nm, and its place is only rough.", "The lowest plasmon is taken as the first energy at which ε₁ rises through zero with an ε₂ under 2, or under 5 if that zero is sharp. The strongest peak of energy loss can lie far higher. Over 8 eV ε₁ often grazes zero, so the plasmon can be many eV wide, and another zero could have counted. Its energy hasn't been tested against measurement."], "structure": {"cell": {"a": 4.253, "c": 10.148}, "sites": [["Y", "2g", 0, 0.5, 0.2464], ["Pd", "1a", 0, 0, 0], ["Pd", "2g", 0, 0.5, 0.6323], ["Pt", "1b", 0.5, 0.5, 0], ["Al", "1c", 0.5, 0.5, 0.5], ["Al", "1d", 0, 0, 0.5], ["Al", "2g", 0, 0.5, 0.8725]], "relaxed_in": "r²SCAN", "starting_structure": "a calculated one from the Alexandria database"}, "values": {"unscreened_plasma_energy_of_free_electrons_eV": 5.01, "least_unscreened_plasma_energy_over_polarisations_eV": 4.11, "polarisation_of_plasmon_and_onset": "across c", "lowest_plasmon_eV": 14.08, "interband_onset_eV": null, "reflectance_percent": {"450 nm": 44, "550 nm": 58, "633 nm": 71, "650 nm": 72}, "permittivity_at_633_nm": {"ε1": -11, "ε2": 8.9}, "dip_in_reflectance": {"wavelength_nm": 400, "reflectance_percent": 27}, "interband_ε2": {"0.5 eV": 92, "0.75 eV": 41, "1 eV": 24, "1.25 eV": 17, "1.5 eV": 15, "2 eV": 8.1, "3 eV": 4.7, "5 eV": 7.0}, "plasmonic_quality_−ε1/ε2_at_633_nm": 1.2, "colour_CIELAB": {"L*": 82, "a*": 4, "b*": 16, "C*": 17}, "sunlight_absorbed_by_an_opaque_piece_percent": 32, "daylight_through_a_10_nm_film_percent": 46, "width_of_hyperbolic_range_eV": 0.0, "absorption_of_a_small_sphere_in_water_um2_per_um3": {"400 to 700 nm": 34, "700 to 1350 nm": 4.6}, "mean_interband_ε2_from_800_to_2500_nm": 32}, "ground_state": {"method": "r²SCAN", "program": "dft", "energy_above_hull_meV_per_atom": 60, "magnetic_order": "none"}, "notes_on_the_results": {"notes": ["The free electrons' plasma energy is 5.01 eV (5.4 across c and 4.1 along c). The plasmon is given for light polarised across c, where the crystal conducts best. That polarisation's ε₁ first rises through zero at 3.06 eV, but with an ε₂ of 5.8 that is too damped to count as a plasmon. The lowest zero that is sharp, or has little loss, is the plasmon at 14.08 eV. By axis, the lowest plasmons are: none under 8 eV (a zero at 3.06 eV is too damped) across c and 2.94 eV along c.", "Up to 8 eV, the mean ε₂ of the transitions between bands has a local peak of 9.0 at 4.0 eV. For light polarised across c, the ε₂ of the transitions between bands is already over 1 at 0.3 eV, the lowest energy that is looked at, so no onset is given. A clear window, in which it stays under 1 just above the plasmon, is looked for only where the plasmon lies under 5 eV.", "At 633 nm, depending on the polarisation, it reflects 69% across c and 75% along c, a contrast of 6 points.", "Between 0.5 and 5 eV, a small sphere of it in water absorbs with its most prominent peak at 2.75 eV, where its cross-section for each volume is 50 μm² per μm³ and ε is −2.2 + 3.6i. By 5 eV that cross-section has risen further, to 64. The sphere's plasmon needs ε₁ near −3.5 and a small ε₂.", "From 4.55 eV to 4.80 eV, ε₁ is negative for one polarisation and positive for another, and that is the widest of several such stretches. But to count as hyperbolic it has to be larger in size than ε₂ in both, and no such range is 0.05 eV wide. Within that stretch it comes nearest at 4.64 eV, where ε is 0.20 + 7.1i across c and −0.29 + 8.9i along c."]}, "run_times": {"this_property": ["r²SCAN single point with independent-particle optics (10 atoms, 294 k-points, 147-point k-mesh for the optics, 141 bands, k·p interpolation between the k-points): 66 s on 4 vCPUs (AMD EPYC)."]}}